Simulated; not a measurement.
{"formula": "HfFeGe2", "space_group": "Pbam", "property": "orbital make-up of the electronic states", "method": {"name": "r²SCAN, with Löwdin's projections of the states", "program": "our DFT code", "known_error": "In our tests on 61 crystals, our DFT code and VASP agreed within 0.05 eV on a centre and 1 point on a share nine times in ten, but another choice of orbitals often changes a share by 10 to 60% of itself, and typically moves a centre by 0.1 eV, or by 0.3 for an early metal's d and 0.7 for a metal's p."}, "notes": ["Our DFT code projects the states on free atoms' orbitals, made orthogonal by Löwdin's method, and our own script averages over energy, so counts and shares are approximate.", "A shell's centre is the mean energy of the middle 80% of its filled states, over all its element's atoms, and its marks are the means around their 10% and 90% points. Its count includes its share of the bonds, so a formally empty shell has one too.", "Energies are from the Fermi level, and states are counted down to −12 eV, or −17 for Hf 5d, Ge 4s and Ge 4p. A shell may have gaps between its marks, so its centre is a mean and needn't be a level. Weight in a distant band can pull a mark far out, and the centre too.", "Densities of states are of both spins, and are converged to about 5%, except beside narrow peaks and in dips. Those at the Fermi level are averaged over about 0.1 eV, so beside a steep edge they take in its tail.", "The rest of the states lies in shells that aren't named, such as most elements' outer s, or in no orbital, as between the atoms. Most metals' empty p shells aren't projected on, so their neighbours' counts and shares take in part of that weight.", "These states are calculated without spin–orbit coupling, which would split Hf 5d.", "The remaining notes are on the crystal's structure and ground state.", "r²SCAN puts the magnetic metals Cr, Fe and Co too low in energy beside many of their compounds, so one that has been made can seem unstable, most of all where that element is among its competing phases.", "r²SCAN can give a metal moments that are too large, or that the real one lacks, and can choose the wrong order."], "values": {"filled_shells": {"Hf 5d": {"electrons_per_atom": 3.2, "centre_eV": -2.92, "lower_mark_eV": -8.0, "upper_mark_eV": -0.6}, "Fe 3d": {"electrons_per_atom": 6.8, "centre_eV": -2.64, "lower_mark_eV": -4.6, "upper_mark_eV": -0.7}, "Ge 4s": {"electrons_per_atom": 1.4, "centre_eV": -9.22, "lower_mark_eV": -11.9, "upper_mark_eV": -4.1}, "Ge 4p": {"electrons_per_atom": 2.9, "centre_eV": -3.87, "lower_mark_eV": -8.1, "upper_mark_eV": -1.3}}, "states_at_the_fermi_level_per_eV_per_atom": 0.42, "mean_states_per_eV_per_atom_in_ranges_from_the_fermi_level": {"−1.5 to 0 eV": 0.59, "−0.3 to 0 eV": 0.49, "0 to 0.3 eV": 0.34, "0 to 1.5 eV": 0.53}, "shares_at_the_fermi_level_percent": {"Fe 3d": 44, "Hf 5d": 27, "Ge 4p": 20, "Ge 4s": 4, "the rest": 5}, "states_at_the_fermi_level_per_eV_per_atom_of_its_element": {"Hf 5d": 0.46, "Fe 3d": 0.75, "Ge 4s": 0.031, "Ge 4p": 0.17}}, "structure": {"cell": {"a": 9.261, "b": 10.084, "c": 7.98}, "sites": [["Hf", "4g", 0.1684, 0.1821, 0], ["Hf", "8i", 0.1717, 0.4525, 0.2468], ["Fe", "4e", 0, 0, 0.2453], ["Fe", "8i", 0.0817, 0.7543, 0.2474], ["Ge", "4g", 0.0394, 0.6185, 0], ["Ge", "4g", 0.1319, 0.9009, 0], ["Ge", "4h", 0.0396, 0.6213, 0.5], ["Ge", "4h", 0.1256, 0.9041, 0.5], ["Ge", "8i", 0.1708, 0.1825, 0.3435]], "relaxed_in": "r²SCAN", "starting_structure": "a calculated one from the Materials Project"}, "ground_state": {"method": "r²SCAN", "program": "our DFT code", "energy_above_hull_meV_per_atom": 17, "magnetic_order": "antiferromagnetic"}, "notes_on_the_results": {"notes": ["Within 1.5 eV of the Fermi level the density of states, per eV and atom and averaged over about 0.1 eV, is highest (0.85) at +1.10 eV. It stays above half of that from +0.38 to +1.43 eV. Within 1.5 eV of the Fermi level it is lowest (0.32) at +0.15 eV."]}, "run_times": {"this_property": ["Our DFT code, r²SCAN single point with density of states (48 atoms, 80 k-points, 441-point k-mesh for the density of states, spin-polarised): 57 min on 16 vCPUs (Intel Xeon)."]}}